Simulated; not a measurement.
{"step": "AlH3(N(CH3)3)* → AlH2(N(CH3)3)* + H*", "covered_by": "I*, 8 in the cell, or 5.7 a nm²", "face": "Al₃Ta(110)", "about": "Part of a network of reactions for the thermal atomic layer deposition of Al3Ta on itself. The slab was cut from the crystal at rev-vdW-DF2's lattice (a = 3.846, c = 8.550 Å), and is 8.1 Å thick, with its lowest 57% of atoms held and Al outermost. In rev-vdW-DF2 it had the lowest surface energy of 23 endings of 9 low-index faces that aren't polar, each in its smallest cell, at chemical potentials midway between those of the film's equilibria with its two neighbouring solids. In rev-vdW-DF2's tests of this slab with Cl, CO and an adatom, a finer k-mesh than the energies' moved an energy of adsorption by up to 0.01 eV (0.7%), a wider cell (where the site was the same) by 0.01 eV (0.6%), and more held layers by 0.04 eV (2.3%), where the percentages are of those energies' mean size.", "method": "Plane-wave PAW DFT in our DFT code. rev-vdW-DF2 made the structures and vibrations, from starts that learned potentials proposed, and r²SCAN+rVV10, optB88-vdW and RPBE are single points on those structures. optB88-vdW is close kin to rev-vdW-DF2, so their agreement shows little. RPBE has no dispersion, so it binds large fragments too weakly, to the slab and to each other. A star marks what is adsorbed. Energies are electronic, with no zero-point energy unless they say so. PET-MAD ran with D3 dispersion. The slab is Al66Ta18, with its lowest 48 atoms held, in a cell of 1.40 nm² by 27.5 Å, with a dipole correction. Its k-mesh is 2×2 shifted for structures and 3×3 for energies, which are extrapolated from a Gaussian smearing of 0.2 eV. Each energy had a search for lower electronic states. rev-vdW-DF2's also tested for a magnet, and the other methods have spin only where it found one. In a bond or a structure the slab's atoms are marked (s) and the layer's (l), and z is from the slab's highest atom under the layer alone. Atoms count as bonded within 1.22 times the sum of their covalent radii plus 0.1 Å, and hollows of different stacking aren't told apart. Wavenumbers are with the slab held still, so by the reduced mass the stretch of a bond to one of its atoms is too low, by up to about half where that atom is much the lighter. The layer is held still too, so the stretch of a heavy atom's bond to one of its light atoms can be several times too low. The layer's copies are spectators, and whatever the equation names is added to them. Every structure has that same count, which stay whole on the slab but are arranged anew, and its energy is taken against the layer alone, as its own search arranged it, which needn't be the lowest way. What is added can squeeze the spectators into the rest of a small cell, which can cost more than on a wide face at this coverage. Only a metal atom that is added, bare or in a complex, may bond to spectators, and not if one of its ligands is their like. Any other bond to one counts as another species, and so as another step. Whether such a layer would form, or last at a process's temperature, isn't tested here. Each reactant and product is at its lowest found, in a cell of its own with the whole layer. But AlH3(N(CH3)3)* was sought by landing the free molecule, so a lower form may lie behind a barrier. A path may pass through such a form, and the values still count from the given one.", "the_layer_alone_in_rev-vdW-DF2": {"copies_by_their_bonds": {"I to 2 Al": 4, "I to 2 Al and 1 Ta": 2, "I to 1 Al": 2}}, "search": "The learned potential PET-MAD began 18 scans and 40 guesses with the bonds half made, tried tops in 64 further arrangements of the spectators, and refined the lowest. DFT tried 3 of its lowest paths, and a lower one may exist. Moves between sites, of the spectators too, are taken to be faster than the step.", "known_errors": ["Against 15 barriers of small molecules on Ru, Rh, Ir and NiAl, derived from measurements (three are those of functionals that match molecular beams, one of them RPBE), the mean absolute error was 0.41 eV (46% of the mean size) in rev-vdW-DF2, 0.50 (55%) in r²SCAN+rVV10, 0.35 (39%) in optB88-vdW and 0.16 (18%) in RPBE. On average rev-vdW-DF2 put the 7 from the gas 0.56 eV (77%) too low, the 5 splittings on the surface 0.29 eV (31%) too low and the 3 recombinations 0.28 eV (22%) too high. In rev-vdW-DF2, 29 differences between them of over 0.2 eV (0.87 on average) were 58% off, and 86% had the right sign. So rev-vdW-DF2 missed our pass mark (0.2 eV and 25%, with differences under 50% off and 85% right in sign). RPBE met it. Trends between faces are barely tested. No measured case had a halogen, a precursor or a large ligand, or was on Mo or a silicide.", "In all 26 whole reactions that were checked against tabulated enthalpies (of metal halides, carbonyls and RuO₄), all four methods put the way from the gaseous precursor to the film too far uphill, by a mean 1.6 to 1.9 eV a molecule (47% to 57% of the mean size). Their spread doesn't show this error, and how it's shared among the steps is unknown.", "That check is of clean faces. Among spectators only two values were checked, water's binding among O on Ru and CO's barrier to burning among O on Rh (with 0.44 of a layer, against the measured 0.5), and the mean absolute error was 0.18 eV (20% of the mean size) in rev-vdW-DF2, 0.33 (37%) in r²SCAN+rVV10, 0.18 (21%) in optB88-vdW and 0.27 (30%) in RPBE. These are too few for a pass.", "A lower arrangement may exist. A fragment that is no step's reactant has seldom had such a start.", "Of 161 random states and tops on covered faces, a search twice as long from another seed found one lower by over 0.1 eV for 29 (18%), by 1.12 eV at most, and only a higher one for 25. It found one for 1 of the 2 that had none.", "In 14 random cases with no spin in the narrower cells, VASP's r²SCAN+rVV10 gave the saddles' heights over their two ends within 0.008 eV of this program's on average (1.0% of their mean size), and 0.04 eV at worst."], "outcome": "The top is a saddle that was converged on DFT's forces, with a negative curvature along its mode. DFT relaxations from its two sides gave the structures before and after it. Those could stop at 0.05 eV/Å, so either may be a shelf and no true minimum.", "top_above_the_reactants_eV": {"covered": {"rev-vdW-DF2": 0.35, "r²SCAN+rVV10": 0.4, "optB88-vdW": 0.36, "RPBE": 0.38, "range": "0.05 eV, 13% of their mean size (0.05 eV without RPBE)"}, "clean": {"rev-vdW-DF2": 0.12, "r²SCAN+rVV10": 0.12, "optB88-vdW": 0.13, "RPBE": 0.14}}, "top_above_the_free_molecule_eV": {"covered": {"r²SCAN+rVV10": -1.37, "optB88-vdW": -1.34, "RPBE": 0.1, "signs": "differ, but only by RPBE's"}, "clean": {"rev-vdW-DF2": -1.48, "r²SCAN+rVV10": -1.71, "optB88-vdW": -1.4, "RPBE": -0.62}}, "rise_of_the_top_from_the_clean_face_eV": {"r²SCAN+rVV10": 0.34, "optB88-vdW": 0.06, "RPBE": 0.72, "signs": "agree"}, "rates": {"about": "By transition-state theory, at kT/h over the highest in free energy of the top and the two sides, with no tunnelling, diffusion or count of equivalent paths. Where two fragments meet, a constant is per site, and is to be multiplied by both coverages. The adsorbate's atoms vibrate harmonically on a rigid slab, with imaginary modes and those under 50 cm⁻¹ raised to that, which understates the entropy of what is loosely bound. They leave out the layer's own vibrations and the entropy of its arrangements. The products apart have no energy here, so no rise to them is counted.", "°C": [200, 300, 400], "forward": {"rev-vdW-DF2_zero_point_change_to_the_top_eV": -0.07, "rev-vdW-DF2_prefactor_over_the_top_at_300_°C_per_s": "7.3e+12", "log10_rate_constant_per_s": {"rev-vdW-DF2": [9.8, 10.4, 10.8], "r²SCAN+rVV10": [9.3, 9.9, 10.4], "optB88-vdW": [9.7, 10.3, 10.7], "RPBE": [9.5, 10.2, 10.6], "range": [0.5, 0.5, 0.4], "range_without_RPBE": [0.5, 0.5, 0.4]}}, "from_the_gas": {"about": "Of an ideal gas that is trapped at every collision, and then either leaves or takes this step, on 15 sites a nm². It assumes a free way to where the path begins, which may be a ready hole in the layer, so the real chance may be orders of magnitude lower.", "collisions_per_site_and_s_at_10_Pa": [8600.0, 7800.0, 7200.0], "log10_chance_per_collision_if_the_way_in_is_free": {"rev-vdW-DF2": [0.0, 0.0, 0.0], "r²SCAN+rVV10": [0.0, 0.0, 0.0], "optB88-vdW": [0.0, 0.0, 0.0], "RPBE": [-6.6, -6.3, -6.1], "range": [6.6, 6.3, 6.1], "range_without_RPBE": [0.0, 0.0, 0.0]}}}, "in_rev-vdW-DF2": {"apart": {"AlH3(N(CH3)3)*": "Al to 2 Al; H to 1 Ta; H to 1 Al (×2); Al to a spectator's I (×2)", "H*": "H to 1 Al and 1 Ta"}, "along_the_path": {"before": {"eV_against_the_top_on_the_structures_mesh": -0.32, "parting_Al1–H16_Å": 1.69, "bonded": "Al to 2 Al; H to 1 Ta; H to 1 Al (×2); Al to a spectator's I (×2)"}, "top": {"eV_against_the_top_on_the_structures_mesh": 0.0, "parting_Al1–H16_Å": 2.47, "bonded": "Al to 1 Al; H to 1 Ta; H to 1 Al (×2); Al to a spectator's I (×2)"}, "after": {"eV_against_the_top_on_the_structures_mesh": -0.07, "parting_Al1–H16_Å": 3.08, "bonded": "Al to 1 Al; H to 1 Ta; H to 2 Al; H to 1 Al; Al to a spectator's I (×2)"}}, "at_the_top": {"bonds_to_the_slab_Å": {"Al1–Al(s)": [3.06], "H15–Ta(s)": [1.86], "H16–Al(s)": [1.72], "H17–Al(s)": [1.81]}, "own_bonds_Å": {"Al1–N6": 2.09, "C2–N6": 1.49, "N6–C7": 1.49, "N6–C11": 1.49, "Al1–H15": 1.78, "Al1–H17": 1.69}, "bader_charge_e": -0.11, "bader_charges_e": {"Al1": 2.17, "C2": 0.28, "N6": -1.14, "C7": 0.27, "C11": 0.26}, "work_function_eV": {"the_layer_alone": 5.06, "with_it": 4.12}, "wavenumbers_cm-1": "272i 72 90 103 128 193 208 231 287 292 301 306 335 399 416 420 504 521 628 737 792 958 968 1028 1075 1077 1117 1210 1214 1216 1299 1386 1389 1422 1423 1427 1430 1447 1453 1458 1490 1722 2936 2943 2946 3015 3020 3028 3043 3056 3060", "to_the_nearest_spectators_Å": ["Al1–I(l) 2.64", "Al1–I(l) 2.71", "H16–I(l) 2.99"], "structure_Å": "Al1 0.00 0.00 2.02; C2 -0.42 0.45 4.98; H3 0.57 -0.01 5.10; H4 -0.30 1.53 4.85; H5 -1.03 0.26 5.88; N6 -1.10 -0.13 3.79; C7 -1.37 -1.57 4.07; H8 -2.03 -1.64 4.95; H9 -1.87 -2.04 3.22; H10 -0.43 -2.09 4.27; C11 -2.40 0.57 3.59; H12 -3.03 0.47 4.49; H13 -2.94 0.13 2.74; H14 -2.22 1.64 3.39; H15 0.63 0.33 0.39; H16 -1.67 1.42 0.88; H17 -0.99 -1.24 1.43; Al(s) -0.70 -1.99 -0.19; Ta(s) 0.71 0.19 -1.46; Al(s) -0.65 2.29 -0.21; I(l) 2.12 -1.42 2.70; I(l) 0.96 2.50 2.44; I(l) -2.68 4.12 1.67"}}, "notes": ["AlH3(N(CH3)3)* is bound differently on the clean face (Al to 4 Al and 1 Ta; H to 1 Al (×3)), so the two faces' values are of unlike states.", "On the clean face, the saddle's mode hardly changes the reacting Al–H distance, so it's mainly another motion, such as a turn, a slide or an approach to the slab.", "The two faces' tops are bound in unlike ways, so their difference includes a change of path.", "Where a top lies below the reactants or the products, the barrier is only the rise to the higher of those."], "doubts": ["The barrier to getting through the layer from the gas has no estimate here, and may be what limits this step.", "Some of these results are doubtful; see the notes after them."], "notes_on_the_results": {"doubts": ["In rev-vdW-DF2 2 of 6 starts of AlH3(N(CH3)3)* didn't stay as they were. The lowest of those became AlH2(N(CH3)3)* + H*, 0.15 eV above the given state, which may be short-lived."]}, "run_times": ["a search for a fragment's layers with the learned potential PET-MAD (102 atoms): 1,970 s on 16 vCPUs (AMD EPYC).", "anneals by molecular dynamics, and relaxations with a learned potential, and not DFT (92 atoms): 148 s on one shared H100.", "relaxations with a learned potential, and not DFT (92 atoms): 1 s on one shared H100.", "rev-vdW-DF2 relaxation of a slab in our DFT code, 5 runs (92 atoms): 70 to 158 s each on 16 vCPUs (AMD EPYC).", "rev-vdW-DF2 single point on a slab in our DFT code, with a search for lower electronic states, 4 runs (92 to 109 atoms): 44 to 425 s each on 16 vCPUs (AMD EPYC, Intel Xeon).", "a search for a fragment's poses with the learned potential PET-MAD (101 atoms): 1,610 s on 16 vCPUs (AMD EPYC).", "a search for a step's saddles with the learned potential PET-MAD, 2 runs (101 to 109 atoms): 925 to 1,425 s each on 16 vCPUs (AMD EPYC, Intel Xeon).", "a search for a fragment's poses among spectators with the learned potential PET-MAD (109 atoms): 1,817 s on 16 vCPUs (Intel Xeon).", "rev-vdW-DF2 search for a saddle and its ends in our DFT code, with the learned potential PET-MAD choosing the steps (109 atoms): 941 s on 16 vCPUs (Intel Xeon).", "r²SCAN+rVV10 single point on a slab in our DFT code, with a search for lower electronic states, 2 runs (92 to 109 atoms): 334 to 375 s each on 16 vCPUs (Intel Xeon).", "optB88-vdW single point on a slab in our DFT code, with a search for lower electronic states, 2 runs (92 to 109 atoms): 75 to 165 s each on 16 vCPUs (AMD EPYC, Intel Xeon).", "RPBE single point on a slab in our DFT code, with a search for lower electronic states, 2 runs (92 to 109 atoms): 43 to 77 s each on 16 vCPUs (AMD EPYC, Intel Xeon).", "rev-vdW-DF2 force constants of an adsorbate by finite differences in our DFT code, 3 runs (109 atoms): 612 to 1,219 s each on 16 vCPUs (AMD EPYC, Intel Xeon)."]}